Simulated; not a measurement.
{"formula": "ZnIn2Te4", "space_group": "I-4", "property": "the gap in a hybrid whose exact exchange follows the crystal's screening at every distance", "method": {"name": "a range-separated dielectric-dependent hybrid, starting from the crystal as relaxed in r²SCAN+rVV10", "program": "dft", "run_in": "DD-RSH-CAM with spin–orbit coupling", "in_general": "DD-RSH-CAM (Chen et al., 2018, Phys. Rev. Materials 2, 073803) has full exact exchange at short range, and at long range a share 1/ε∞, by r²SCAN. Elements beyond Ni bring spin–orbit coupling, except beside some lanthanides. Zero-point motion is omitted. On 37 semiconductors without O or Cu, at measured cells, its mean error was 0.16 eV, and plain HSE06's 0.22. Many oxides' gaps are 0.5 to 1 eV too wide. The DFT code gives the permittivity, the screening and the levels. Our own scripts fit the range, and find the band edges, taking levels between the k-mesh's points from a like hybrid of shorter range."}, "structure": {"cell": {"a": 6.157, "c": 12.335}, "sites": [["Zn", "2a", 0, 0, 0], ["In", "2b", 0, 0, 0.5], ["In", "2c", 0, 0.5, 0.25], ["Te", "8g", 0.2134, 0.2648, 0.8676]], "relaxed_in": "r²SCAN+rVV10", "starting_structure": "a calculated one from the Materials Project"}, "values": {"band_gap_by_DD-RSH-CAM_in_eV": 1.67, "excess_of_the_least_direct_gap_over_the_band_gap_by_DD-RSH-CAM_in_eV": 0, "electronic_permittivity_by_r²SCAN": 8.73, "inverse_range_of_the_screening_in_Å⁻¹": 1.14}, "notes_on_the_results": {"notes": ["The DFT code calculated the crystal as relaxed in r²SCAN+rVV10, with no atom moved, and made its orbitals self-consistent in the dielectric-dependent hybrid DD-RSH-CAM. Here its share of exact exchange falls from 100% at short range to 11.5% at long range, and the rest is PBE's. The share is half way down when two electrons are 0.42 Å apart.", "The share at long range is the inverse of the electronic permittivity, which by perturbation theory in r²SCAN is 8.73, the mean of the principal values 8.61, 8.78 and 8.78.", "The inverse range, μ = 1.14 Å⁻¹, is fitted to the screening, as calculated at 992 wavevectors in the random-phase approximation on r²SCAN's bands.", "Band gap in DD-RSH-CAM, with spin–orbit coupling: 1.67 eV, direct, at Γ. Without the coupling the band gap is 1.97 eV. The change that the coupling makes was found on a coarser k-mesh."]}, "run_times": {"this_calculation": ["r²SCAN DFPT permittivity and Born charges with their ground state (7 atoms, 5×5×5 k-mesh, 9×9×9 k-mesh for the density and further k-points of its own for the field's response): 2.9 min on 4 vCPUs (Intel Xeon 6975P-C).", "RPA@r²SCAN dielectric matrix at one q-point with its ground state (7 atoms, 4 k-points, 975 empty bands, 150 eV screening cutoff): 21 s on 16 vCPUs (AMD EPYC).", "DD-RSH-CAM single point, 2 runs (7 atoms): 23 s (32 k-points) and 82 s (75 k-points) on 16 vCPUs (AMD EPYC).", "DD-RSH-CAM's screened stand-in single point with band energies, 2 runs (7 atoms): 37 s (32 k-points, bands at 1 k-point) and 67 s (75 k-points, bands at 3 k-points) on 16 vCPUs (AMD EPYC).", "r²SCAN+SOC single point with band energies (7 atoms, 32 k-points, with a search for the band edges over many further k-points): 18 s on 16 vCPUs (Intel Xeon).", "DD-RSH-CAM+SOC single point (7 atoms, 32 k-points): 3.0 min on 16 vCPUs (AMD EPYC).", "Together these used 2.1 vCPU-hours."]}}